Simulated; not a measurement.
{"formula": "Ca9Ga10Nb2Si6O42", "space_group": "P1", "property": "band gap", "method": {"name": "HSE06, without phonons or spin–orbit coupling", "program": "dft", "known_error": "We have no test on such magnets, and in our tests on 44 magnetic insulators of 3d metals HSE06 missed the measured gap by 0.7 eV on average."}, "notes": ["Whether the gap is direct is left open, since the calculated cell is nearly 3 copies of a smaller one, whose bands it folds together.", "The remaining notes are on the crystal's structure and ground state.", "r²SCAN can choose the wrong magnetic order, or give one to a crystal that really has none."], "caution": "The crystal's structure or ground state is in some doubt; see the notes after the results.", "structure": {"cell": {"a": 9.464, "b": 9.49, "c": 9.509, "alpha": 94.72, "beta": 94.4, "gamma": 94.84}, "sites": [["Ca", "1a", 0, 0, 0], ["Ca", "1a", 0.0021, 0.4243, 0.5751], ["Ca", "1a", 0.2456, 0.0888, 0.6752], ["Ca", "1a", 0.3199, 0.768, 0.9031], ["Ca", "1a", 0.3378, 0.3413, 0.3252], ["Ca", "1a", 0.5711, 0.4226, 0.0058], ["Ca", "1a", 0.6581, 0.1021, 0.2461], ["Ca", "1a", 0.6821, 0.6664, 0.6537], ["Ca", "1a", 0.9142, 0.747, 0.3391], ["Ga", "1a", 0.1821, 0.6058, 0.172], ["Ga", "1a", 0.1938, 0.371, 0.9404], ["Ga", "1a", 0.274, 0.7068, 0.5257], ["Ga", "1a", 0.284, 0.9559, 0.2718], ["Ga", "1a", 0.5208, 0.6963, 0.2829], ["Ga", "1a", 0.6074, 0.0319, 0.8651], ["Ga", "1a", 0.6095, 0.2871, 0.6055], ["Ga", "1a", 0.8642, 0.0314, 0.6088], ["Ga", "1a", 0.9408, 0.6175, 0.9459], ["Ga", "1a", 0.947, 0.3679, 0.1923], ["Nb", "1a", 0.5297, 0.9507, 0.5309], ["Nb", "1a", 0.8568, 0.2832, 0.8584], ["Si", "1a", 0.0087, 0.7636, 0.6735], ["Si", "1a", 0.0498, 0.1269, 0.3731], ["Si", "1a", 0.3382, 0.1011, 0.0068], ["Si", "1a", 0.3751, 0.4713, 0.6982], ["Si", "1a", 0.6755, 0.4308, 0.3401], ["Si", "1a", 0.6987, 0.7985, 0.055], ["O", "1a", 0.0237, 0.2935, 0.3531], ["O", "1a", 0.0285, 0.1125, 0.5421], ["O", "1a", 0.0399, 0.3727, 0.8101], ["O", "1a", 0.0823, 0.6693, 0.5494], ["O", "1a", 0.1164, 0.8723, 0.7758], ["O", "1a", 0.133, 0.6359, 0.9812], ["O", "1a", 0.166, 0.7914, 0.2832], ["O", "1a", 0.2126, 0.4125, 0.1311], ["O", "1a", 0.2182, 0.176, 0.913], ["O", "1a", 0.2213, 0.1172, 0.3602], ["O", "1a", 0.243, 0.979, 0.0818], ["O", "1a", 0.2687, 0.3756, 0.5817], ["O", "1a", 0.3015, 0.6106, 0.3554], ["O", "1a", 0.324, 0.8979, 0.5476], ["O", "1a", 0.3567, 0.4417, 0.8635], ["O", "1a", 0.3581, 0.6413, 0.6874], ["O", "1a", 0.3902, 0.7152, 0.1316], ["O", "1a", 0.4129, 0.0064, 0.8854], ["O", "1a", 0.4456, 0.2041, 0.1157], ["O", "1a", 0.473, 0.9654, 0.3239], ["O", "1a", 0.4832, 0.1337, 0.6226], ["O", "1a", 0.5451, 0.4542, 0.6813], ["O", "1a", 0.5507, 0.5048, 0.2499], ["O", "1a", 0.5515, 0.7488, 0.4736], ["O", "1a", 0.5783, 0.6886, 0.9634], ["O", "1a", 0.5804, 0.3071, 0.4127], ["O", "1a", 0.6195, 0.9023, 0.7126], ["O", "1a", 0.6527, 0.224, 0.8806], ["O", "1a", 0.6813, 0.9664, 0.0322], ["O", "1a", 0.693, 0.7803, 0.2236], ["O", "1a", 0.7104, 0.0454, 0.4821], ["O", "1a", 0.7516, 0.3386, 0.2189], ["O", "1a", 0.7807, 0.5372, 0.4477], ["O", "1a", 0.8012, 0.3014, 0.6535], ["O", "1a", 0.8068, 0.4648, 0.9453], ["O", "1a", 0.8623, 0.7791, 0.0164], ["O", "1a", 0.8757, 0.0768, 0.8004], ["O", "1a", 0.8869, 0.8379, 0.579], ["O", "1a", 0.9156, 0.6434, 0.7502], ["O", "1a", 0.9479, 0.236, 0.0389], ["O", "1a", 0.9562, 0.0095, 0.2657], ["O", "1a", 0.9861, 0.5588, 0.2031]], "relaxed_in": "r²SCAN", "starting_structure": "a calculated one from the Materials Project"}, "values": {"band_gap_eV": 2.19, "gap_type": null, "least_direct_gap_eV": null, "sizes_of_the_largest_moments_within_atomic_spheres_μB": {"O": 0.6}}, "ground_state": {"method": "r²SCAN", "program": "dft", "energy_above_hull_meV_per_atom": 47, "band_gap_eV": 0.95, "magnetic_order": "ferromagnetic", "kind_of_order_is_decided_in_this_method": false}, "notes_on_the_results": {"notes": ["The remaining notes are on the crystal's structure and ground state.", "The crystal's relaxation began in space group R3 with 69 atoms in the primitive cell, and didn't keep that symmetry.", "The magnetic order is undecided, since an order that lay near or below parallel spins in rougher runs has no final run on this structure."]}, "run_times": {"this_property": ["HSE06 single point with band energies (69 atoms, 8 k-points, bands at 6 k-points, spin-polarised): 7.3 min on 32 vCPUs (Intel Xeon)."]}}